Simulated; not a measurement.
{"formula": "YCuGe", "space_group": "P6_3/mmc", "property": "plasma frequency and Fermi velocity", "method": {"name": "r²SCAN", "program": "The DFT code and BoltzTraP2 26.3.1", "known_error": "In our tests on 28 metals, its plasma frequencies missed the measured ones by 13% in the median and were mostly too high, most of all in the magnets Fe and FeSn, at 1.7 and 2.6 times the measured."}, "notes": ["BoltzTraP2 interpolated the bands from 2392 irreducible k-points. The sums over the Fermi surface are at 300 K, without spin–orbit coupling. The plasma frequency is Drude's, unscreened. All electrons are taken to have one mean free path λ, which isn't calculated. Correlations that make electrons heavier are left out."], "caution": "The crystal's structure or ground state is in some doubt; see the notes after the results.", "values": {"plasma_frequency_eV": 2.65, "rms_fermi_velocity_1e5_m_per_s": 3.87, "resistivity_times_mean_free_path_1e-16_ohm_m2": 34.6, "lowest_plasma_frequency_eV": 1.76, "highest_plasma_frequency_eV": 3.0, "resistivity_times_mean_free_path_along_best_axis_1e-16_ohm_m2": 28.1, "resistivity_times_mean_free_path_along_worst_axis_1e-16_ohm_m2": 63.8}, "structure": {"cell": {"a": 4.18, "c": 7.583}, "sites": [["Y", "2a", 0, 0, 0], ["Cu", "2c", "1/3", "2/3", 0.25], ["Ge", "2d", "1/3", "2/3", 0.75]], "relaxed_in": "r²SCAN", "starting_structure": "a calculated one from the Alexandria database"}, "ground_state": {"method": "r²SCAN", "program": "dft", "energy_above_hull_meV_per_atom": 0, "magnetic_order": "none"}, "notes_on_the_results": {"notes": ["The plasma frequency is 3.00 eV in the ab plane and 1.76 along c, with a root mean square of 2.65. On their own k-mesh, these sums have 0.34 states per eV and atom at the Fermi level.", "The resistivity times λ is 28.1 × 10⁻¹⁶ Ω m² in the ab plane and 63.8 along c, with a harmonic mean of 34.6.", "The remaining notes are on the crystal's structure and ground state.", "The crystal's relaxation began in space group P6_3mc with 6 atoms in the primitive cell, and ended within 0.03 Å of the higher symmetry of space group P6_3/mmc.", "Learned potentials relaxed some other structures of this formula and put them higher, and DFT didn't calculate them, so one may still be lower."]}, "run_times": {"this_property": ["r²SCAN single point with band energies, 2 runs (6 atoms, 600 k-points): 10 s (bands at 64 k-points) and 16 s (bands at 150 k-points) on 4 vCPUs (AMD EPYC).", "r²SCAN single point with band energies, 8 runs (6 atoms, 600 k-points): from 8 s (bands at 364 k-points) to 22 s (bands at 1,196 k-points) on 16 vCPUs, summing to 1.9 min.", "BoltzTraP2, band interpolation and Boltzmann transport, 5 runs (6 atoms, 6 bands): from 7 s (364 irreducible k-points) to 56 s (2,392 irreducible k-points) on 4 vCPUs (AMD EPYC), summing to 96 s.", "Together these used 39 vCPU-minutes."]}}